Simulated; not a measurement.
{"series": "Adatoms on TiN(111), with a full layer of NH in the places of the next N", "what_changes": "the adatom", "about": "These values are gathered from the members' own records, and the series may have further members that aren't given here. A pair of members is compared in the methods that have both. The methods disagree on it if two put it in opposite orders, each by more than any stated margin, and it's otherwise too close to tell if one is within that margin. Signs are counted likewise. A percentage is null where the mean size is within the margin. Agreement between methods doesn't show that they're right.", "quantities": [{"quantity": "barrier for hopping, in the easiest direction, in eV"}, {"quantity": "adsorption energy, in eV", "methods_and_checks": ["Plane-wave PAW in the DFT code. Sites and paths were searched on a learned potential that was corrected to each member's first method, and were converged in every semilocal one, while any hybrid's values are single points. An adsorption energy is from the clean slab and the free atom, and is negative where the atom binds. Against 26 measured adsorption energies of metal atoms, nearly all on metals, r²SCAN+rVV10's median error is 26% (0.53 eV; always guessing the measured median gives 15%), and it binds too strongly in 21. That misses our mark of 10%."], "members": [{"member": "Na", "note": "Its own record lists a doubt. The search's lowest site opens no bond of the surface's caps. A separate start, with the atom inside one of the surface's bonds to H, ended with 2 such bonds open and H₂ formed, 0.23 eV higher in r²SCAN+rVV10. That is only a local minimum, and other such structures, which can be far lower, weren't sought.", "RPBE": -0.792}, {"member": "Mg", "note": "Its own record lists a doubt, and the adatom is only metastable on the surface. The search's lowest site opens no bond of the surface's caps. A separate start, with the atom inside one of the surface's bonds to H, ended with one N–H bond open, 0.52 eV lower in r²SCAN+rVV10. So any barriers are those of a metastable adatom, and the barrier to that reaction wasn't calculated. Any adsorption energy in this series is that of the opened structure.", "RPBE": -1.459}, {"member": "Al", "note": "Its own record lists a doubt, and the adatom is only metastable on the surface. The search's lowest site opens no bond of the surface's caps. A separate start, with the atom inside one of the surface's bonds to H, ended with one N–H bond open, 1.24 eV lower in r²SCAN+rVV10. So any barriers are those of a metastable adatom, and the barrier to that reaction wasn't calculated. Any adsorption energy in this series is that of the opened structure.", "RPBE": -3.953}, {"member": "Si", "note": "Its own record lists a doubt. The search's lowest site opens no bond of the surface's caps. A separate start, with the atom inside one of the surface's bonds to H, ended with one N–H bond open, 0.98 eV higher in r²SCAN+rVV10. That is only a local minimum, and other such structures, which can be far lower, weren't sought.", "RPBE": -3.909}, {"member": "Ti", "note": "Its own record lists a doubt. Its lowest site has opened a bond of the surface's caps.", "RPBE": -5.716}, {"member": "V", "note": "Its own record lists a doubt, and the adatom is only metastable on the surface. A rearranged structure has an adsorption energy of -4.71 eV in r²SCAN+rVV10. Its lowest site has opened a bond of the surface's caps.", "RPBE": -4.492}, {"member": "Cr", "note": "Its own record lists a doubt. Its lowest site has opened a bond of the surface's caps.", "RPBE": -2.293}, {"member": "Mn", "note": "Its own record lists a doubt, and the adatom is only metastable on the surface. The search's lowest site opens no bond of the surface's caps. A separate start, with the atom inside one of the surface's bonds to H, ended with one N–H bond open, 0.51 eV lower in r²SCAN+rVV10. So any barriers are those of a metastable adatom, and the barrier to that reaction wasn't calculated. Any adsorption energy in this series is that of the opened structure.", "RPBE": -2.114}, {"member": "Fe", "note": "Its own record lists a doubt, and the adatom is only metastable on the surface. The search's lowest site opens no bond of the surface's caps. A separate start, with the atom inside one of the surface's bonds to H, ended with one N–H bond open, 0.47 eV lower in r²SCAN+rVV10. So any barriers are those of a metastable adatom, and the barrier to that reaction wasn't calculated. Any adsorption energy in this series is that of the opened structure.", "RPBE": -2.611}, {"member": "Co", "note": "Its own record lists a doubt, and the adatom is only metastable on the surface. Its lowest site has opened a bond of the surface's caps.", "RPBE": -2.441}, {"member": "Ni", "note": "Its own record lists a doubt. The search's lowest site opens no bond of the surface's caps. A separate start, with the atom inside one of the surface's bonds to H, ended with one N–H bond open, 0.05 eV higher in r²SCAN+rVV10. That is only a local minimum, and other such structures, which can be far lower, weren't sought.", "RPBE": -2.317}, {"member": "Cu", "note": "Its own record lists a doubt, and the adatom is only metastable on the surface. The search's lowest site opens no bond of the surface's caps. A separate start, with the atom inside one of the surface's bonds to H, ended with one N–H bond open, 0.40 eV lower in r²SCAN+rVV10. So any barriers are those of a metastable adatom, and the barrier to that reaction wasn't calculated. Any adsorption energy in this series is that of the opened structure.", "RPBE": -1.586}, {"member": "Zn", "note": "Its own record lists a doubt, and the adatom is only metastable on the surface. The search's lowest site opens no bond of the surface's caps. A separate start, with the atom inside one of the surface's bonds to H, ended with one N–H bond open, 0.87 eV lower in r²SCAN+rVV10. So any barriers are those of a metastable adatom, and the barrier to that reaction wasn't calculated. Any adsorption energy in this series is that of the opened structure.", "RPBE": -0.041}, {"member": "Ga", "note": "Its own record lists a doubt. The search's lowest site opens no bond of the surface's caps. A separate start, with the atom inside one of the surface's bonds to H, ended with one N–H bond open, 0.96 eV higher in r²SCAN+rVV10. That is only a local minimum, and other such structures, which can be far lower, weren't sought.", "RPBE": -1.684}, {"member": "Ge", "note": "Its own record lists a doubt. The search's lowest site opens no bond of the surface's caps. A separate start, with the atom inside one of the surface's bonds to H, ended with one N–H bond open, 0.58 eV higher in r²SCAN+rVV10. That is only a local minimum, and other such structures, which can be far lower, weren't sought.", "RPBE": -2.499}, {"member": "Y", "note": "Its own record lists a doubt. Its lowest site has opened a bond of the surface's caps.", "RPBE": -4.789}, {"member": "Zr", "note": "Its own record lists a doubt, and the adatom is only metastable on the surface. Its lowest site has opened a bond of the surface's caps.", "RPBE": -6.386}, {"member": "Nb", "note": "Its own record lists a doubt, and the adatom is only metastable on the surface. A rearranged structure has an adsorption energy of -6.48 eV in r²SCAN+rVV10. Its lowest site has opened a bond of the surface's caps.", "RPBE": -5.729}, {"member": "Mo", "note": "Its own record lists a doubt, and the adatom is only metastable on the surface. A rearranged structure has an adsorption energy of -4.44 eV in r²SCAN+rVV10. Its lowest site has opened a bond of the surface's caps.", "RPBE": -3.66}, {"member": "Ru", "note": "Its own record lists a doubt, and the adatom is only metastable on the surface. A rearranged structure has an adsorption energy of -4.42 eV in r²SCAN+rVV10. Its lowest site has opened a bond of the surface's caps.", "RPBE": -3.064}, {"member": "Rh", "note": "Its own record lists a doubt, and the adatom is only metastable on the surface. A rearranged structure has an adsorption energy of -3.80 eV in r²SCAN+rVV10. Its lowest site has opened a bond of the surface's caps.", "RPBE": -2.199}, {"member": "Pd", "note": "Its own record lists a doubt, and the adatom is only metastable on the surface. The search's lowest site opens no bond of the surface's caps. A separate start, with the atom inside one of the surface's bonds to H, ended with one N–H bond open, 0.23 eV lower in r²SCAN+rVV10. So any barriers are those of a metastable adatom, and the barrier to that reaction wasn't calculated. Any adsorption energy in this series is that of the opened structure.", "RPBE": -0.793}, {"member": "Ag", "note": "Its own record lists a doubt, and the adatom is only metastable on the surface. The search's lowest site opens no bond of the surface's caps. A separate start, with the atom inside one of the surface's bonds to H, ended with one N–H bond open, 0.70 eV lower in r²SCAN+rVV10. So any barriers are those of a metastable adatom, and the barrier to that reaction wasn't calculated. Any adsorption energy in this series is that of the opened structure.", "RPBE": -0.549}, {"member": "In", "note": "Its own record lists a doubt. The search's lowest site opens no bond of the surface's caps. A separate start, with the atom inside one of the surface's bonds to H, ended with one N–H bond open, 0.87 eV higher in r²SCAN+rVV10. That is only a local minimum, and other such structures, which can be far lower, weren't sought.", "RPBE": -1.171}, {"member": "Sn", "note": "Its own record lists a doubt. The search's lowest site opens no bond of the surface's caps. A separate start, with the atom inside one of the surface's bonds to H, ended with one N–H bond open, 0.51 eV higher in r²SCAN+rVV10. That is only a local minimum, and other such structures, which can be far lower, weren't sought.", "RPBE": -1.713}, {"member": "Sb", "note": "Its own record lists a doubt. Its lowest site has opened a bond of the surface's caps.", "RPBE": -0.764}, {"member": "Hf", "note": "Its own record lists a doubt, and the adatom is only metastable on the surface. Its lowest site has opened a bond of the surface's caps.", "RPBE": -6.661}, {"member": "Ta", "note": "Its own record lists a doubt, and the adatom is only metastable on the surface. A rearranged structure has an adsorption energy of -8.35 eV in r²SCAN+rVV10. Its lowest site has opened a bond of the surface's caps.", "RPBE": -6.937}, {"member": "W", "note": "Its own record lists a doubt, and the adatom is only metastable on the surface. A rearranged structure has an adsorption energy of -6.96 eV in r²SCAN+rVV10. Its lowest site has opened a bond of the surface's caps.", "RPBE": -5.339}, {"member": "Os", "note": "Its own record lists a doubt, and the adatom is only metastable on the surface. A rearranged structure has an adsorption energy of -5.93 eV in r²SCAN+rVV10. Its lowest site has opened a bond of the surface's caps.", "RPBE": -4.052}, {"member": "Ir", "note": "Its own record lists a doubt, and the adatom is only metastable on the surface. A rearranged structure has an adsorption energy of -5.80 eV in r²SCAN+rVV10. Its lowest site has opened a bond of the surface's caps.", "RPBE": -3.178}, {"member": "Pt", "note": "Its own record lists a doubt, and the adatom is only metastable on the surface. A rearranged structure has an adsorption energy of -2.82 eV in r²SCAN+rVV10. Its lowest site has opened a bond of the surface's caps."}, {"member": "Au", "note": "Its own record lists a doubt, and the adatom is only metastable on the surface. The search's lowest site opens no bond of the surface's caps. A separate start, with the atom inside one of the surface's bonds to H, ended with one N–H bond open, 0.84 eV lower in r²SCAN+rVV10. So any barriers are those of a metastable adatom, and the barrier to that reaction wasn't calculated. Any adsorption energy in this series is that of the opened structure.", "RPBE": -1.56}, {"member": "Pb", "note": "Its own record lists a doubt. The search's lowest site opens no bond of the surface's caps. A separate start, with the atom inside one of the surface's bonds to H, ended with one N–H bond open, 0.25 eV higher in r²SCAN+rVV10. That is only a local minimum, and other such structures, which can be far lower, weren't sought.", "RPBE": -1.029}], "agreement": {"margin": 0.02, "all methods": {"on_each_member's_sign": {"agree": 34, "disagree": 0}, "on_each_pair's_order": {"agree": 522, "disagree": 30, "too_close_to_tell": 9}}}}]}